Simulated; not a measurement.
{"material": "P6₃/mmc V₂GaC(0001) on P-6m2 TaN(11-20)", "family": "joints between two conductors", "design": {"substrate": "TaN P-6m2", "film": "V2GaC", "fit": 1}, "method": "One abrupt interface between two stoichiometric slabs in vacuum, at 0 K, with the film strained to the substrate. Indices are on the axes of each space group's standard setting. Each crystal was relaxed beforehand in r²SCAN+rVV10 in VASP. The learned potential PET-MAD ranked its faces and endings, and with D3 chose the arrangement, and but for magnetic metals and some other magnets set the film's thinning and inner displacements and each slab's far face, which DFT holds as they are. r²SCAN+rVV10 in our DFT code (PAW, 480 eV, dipole correction) relaxed up to 6 Å on each side of the interface, and the same atoms of each slab alone, for up to three pairs of endings. The values are those of the pair with the highest work of separation less the cost of its two cuts, which is the potential's less what the bare slabs gain in DFT.", "check_against_measurements": {"summary": "The works were compared with published values for 30 pairs. The 6 pairs of solid elements, whose values rest on estimated surface energies, were 0.27 J/m² off (root mean square), but the 24 of a metal on a carbide, nitride or boride, mostly measured as liquid drops and then raised by 28% (the median by which the solid metals' calculated surface energies exceed their liquids' measured surface tensions), were 1.3 J/m² too high on average, and their differences hardly beat predicting none (1.15 against 1.26 J/m²). The work functions of 41 faces, nearly all of elements, were 0.31 eV off, and 0.11 eV too low on average. Works between other compounds, and the distance, are unchecked. About a fifth of the library was added after this comparison: most of its magnets, ordered alloys and semimetals, every crystal of over 24 atoms, and those with Pr, Nd or a noble gas.", "properties": {"work of separation": {"bar": "missed, with an error in a change of 1.18 J/m², against a bar of 0.45 and 1.44 for predicting no change", "least_change_taken_as_resolved": "1.45 J/m²"}, "contact potential": {"bar": "missed, with an error in a change of 0.41 eV, against a bar of 0.30 and 0.82 for predicting no change", "least_change_taken_as_resolved": "0.45 eV"}}}, "warnings": ["Nothing tests how far the two crystals would react in time, or whether this interface could be grown. Other faces, endings or oxygen contents can give very different values."], "substrate": {"formula": "TaN", "space_group": "P-6m2", "lattice_lengths_A": [2.931, 2.931, 2.881], "face": "(11-20)", "cells_in_the_ending": 1, "outer_planes_before_relaxing": "TaN, TaN at 1.5 Å, TaN at 2.9 Å", "on_the_relaxed_bare_face": "each element's outermost atom lies at a depth of 0.0 Å for Ta and 0.1 Å for N", "bare_work_function_eV": 4.7}, "film": {"formula": "V2GaC", "space_group": "P6_3/mmc", "lattice_lengths_A": [2.912, 2.912, 12.758], "face": "(0001)", "cells_in_the_ending": 1, "outer_planes_before_relaxing": "V, C at 1.1 Å, V at 2.2 Å", "on_the_relaxed_bare_face": "each element's outermost atom lies at a depth of 0.0 Å for V, 1.0 Å for C and 4.3 Å for Ga", "note": "The lattice lengths are the unstrained crystal's, and the bare levels the strained film's.", "bare_work_function_eV": 4.87}, "fit": "2 cells of V₂GaC(0001) on 1 of TaN(11-20), with [11-20] along [0001], in 14.6 Å² and 32 atoms; the film is strained by +0.6% and −1.1% in the plane and +0.2% along its normal", "values": {"work_of_separation_J_per_m2": 4.83, "shortest_distance_across_A": 2.08, "contact_potential_eV": 0.17}, "standard_errors": {}, "definitions": {"work_of_separation_J_per_m2": "The energy to part the interface into two relaxed slabs, with the film still strained.", "shortest_distance_across_A": "The shortest distance between an atom of the substrate and one of the film.", "contact_potential_eV": "The film's work function less the substrate's, on the bare faces that join."}, "search": ["the learned potential PET-MAD, with D3's dispersion, relaxed 32 placings of 2 pairs of endings, and has a work of separation of 5.50 J/m² for this one", "TaN ends, before relaxing and in one cell of its face, in TaN, TaN at 1.5 Å, TaN at 2.9 Å", "V₂GaC ends, before relaxing and in one cell of its face, in V, C at 1.1 Å, V at 2.2 Å"], "other_endings": [], "bonding": "shortest distance across 2.08 Å (V–N, the film's atom first); contacts within 1.17 times their covalent radii and 0.7 Å of both atoms' shortest: V–N 6.8 per nm² at 2.08 Å, V–Ta 6.8 per nm² at 2.53 Å", "structure": {"cell_A": [[2.881, 0.0, 0.0], [0.0, 5.076, 0.0], [0.0, 0.0, 36.0]], "symbols": "Ta N Ta N Ta N Ta N Ta N Ta N Ta N Ta N Ga V C V Ga V C V Ga V C V Ga V C V", "substrate_atoms": 16, "positions_from_the_learned_potential_A": [[0.0, 2.41, 6.54], [1.45, 0.94, 6.59], [0.01, 0.01, 7.87], [1.44, 3.38, 7.89], [0.0, 2.54, 9.38], [1.44, 0.84, 9.4], [0.0, 0.0, 10.83], [1.44, 3.39, 10.84], [0.0, 2.54, 12.32], [1.44, 0.85, 12.3], [0.0, 5.07, 13.74], [1.44, 3.38, 13.76], [0.0, 2.53, 15.29], [1.44, 0.85, 15.21], [2.88, 4.98, 16.57], [1.44, 3.47, 16.61], [0.02, 4.48, 29.46], [1.46, 3.64, 27.37], [0.02, 2.79, 26.27], [0.02, 4.48, 25.16], [1.46, 3.63, 23.07], [0.01, 4.46, 20.97], [0.01, 2.8, 19.81], [1.45, 3.64, 18.69], [1.46, 1.94, 29.46], [0.02, 1.1, 27.37], [1.46, 0.25, 26.27], [1.46, 1.94, 25.16], [0.02, 1.09, 23.06], [1.46, 1.97, 20.96], [1.46, 0.23, 19.89], [0.02, 1.07, 18.82]], "relaxed_positions_A": [[0.0, 2.41, 6.54], [1.45, 0.94, 6.59], [0.01, 0.01, 7.87], [1.44, 3.38, 7.89], [0.0, 2.54, 9.38], [1.44, 0.84, 9.4], [0.0, 0.0, 10.83], [1.44, 3.39, 10.84], [0.0, 2.54, 12.32], [1.44, 0.85, 12.3], [0.0, 5.07, 13.74], [1.44, 3.37, 13.78], [0.0, 2.53, 15.32], [1.44, 0.86, 15.21], [2.88, 5.0, 16.59], [1.44, 3.48, 16.64], [0.01, 4.52, 29.46], [1.45, 3.67, 27.37], [0.01, 2.83, 26.27], [0.01, 4.52, 25.16], [1.45, 3.66, 23.08], [0.01, 4.51, 20.98], [0.01, 2.85, 19.84], [1.45, 3.68, 18.72], [1.46, 1.98, 29.46], [0.01, 1.14, 27.37], [1.45, 0.29, 26.27], [1.45, 1.98, 25.16], [0.01, 1.12, 23.07], [1.45, 1.99, 20.98], [1.45, 0.28, 19.88], [0.01, 1.14, 18.81]], "largest_force_eV_per_A": 0.02}, "run_times": ["structure search with the learned potential PET-MAD and D3 (32 atoms): 82 s on 16 vCPUs (AMD EPYC).", "r²SCAN+rVV10 relaxation of a slab in our DFT code, 3 runs (16 to 32 atoms): 25 to 101 s each on 16 vCPUs (AMD EPYC, Intel Xeon).", "r²SCAN+rVV10 single point of a slab in our DFT code, 3 runs (16 to 32 atoms): 12 to 34 s each on 16 vCPUs (AMD EPYC)."]}